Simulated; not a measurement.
{"formula": "AgAu4Ge", "space_group": "Amm2", "property": "relaxed structure and formation energy", "method": {"name": "r²SCAN", "program": "dft", "known_error": "On alloys and other crystals with few anions or none in our tests, it missed measured formation enthalpies by 0.05 eV per atom and volumes by 1.5% on average. Its competing phases and elements may have used any of our builds. Put on one zero, their energies agreed within 0.13 meV per atom in nine of ten, but about one magnetic run in fifty ended in another state."}, "notes": ["The values with spin–orbit coupling rest on a further run, with no atom moved. All the others leave it out.", "The hull is built from a list of measured and predicted phases of these elements, in the same method. Most of those were relaxed by a learned potential and then loosely by DFT, which in a few left the potential's cell as it was.", "In our tests the cohesive energies of 22 transition metals missed by 0.4 eV per atom on average, and a compound carries its elements' errors in proportion.", "The states at the Fermi level are averaged over about 0.1 eV.", "A label such as Au1 counts that element's sites, in the structure's order.", "The formation energy is relative to fcc Ag, fcc Au and diamond Ge.", "Our list of phases has no other structure of this formula, so none was compared."], "values": {"formation_energy_eV_per_atom": 0.063, "energy_above_hull_meV_per_atom": 103, "cohesive_energy_eV_per_atom": 3.34, "band_gap_eV": 0.0, "states_at_fermi_level_per_eV_per_atom": 0.27, "unenhanced_sommerfeld_coefficient_mJ_per_K2_per_mol_of_atoms": 0.65, "density_g_per_cm3": 15.2, "volume_Å3_per_atom": 17.64, "magnetic_order": "none", "formation_energy_with_spin_orbit_eV_per_atom": 0.066, "band_gap_with_spin_orbit_eV": 0.0, "states_at_fermi_level_with_spin_orbit_per_eV_per_atom": 0.28, "dimensions_of_bonding": 3, "is_polar": true, "nearest_neighbours_Å": {"Au–Ge": 2.87, "Ag–Ag": 2.89, "Au–Au": 2.89}, "neighbours": {"Ag": "2 Ag at 2.89 Å and 10 Au (2 at 2.90, 2 at 2.92 and 6 at 2.94 Å) [anticuboctahedron]", "Au1": "6 Au (2 at 2.89, 2 at 2.92 and 2 at 2.93 Å), 2 Ag at 2.92 Å and 4 Ge at 2.93 Å [anticuboctahedron]", "Au2": "8 Au (2 at 2.89, 2 at 2.92 and 4 at 2.94 Å), 2 Ag at 2.90 Å and 2 Ge at 2.97 Å [anticuboctahedron]", "Au3": "8 Au (2 at 2.89, 2 at 2.92 and 4 at 2.94 Å), 2 Ag at 2.94 Å and 2 Ge at 2.95 Å [anticuboctahedron]", "Au4": "2 Ge at 2.87 Å, 6 Au (2 at 2.89, 2 at 2.92 and 2 at 2.93 Å) and 4 Ag at 2.94 Å [anticuboctahedron]", "Ge": "10 Au at 2.87 to 2.97 Å and 2 Ge at 2.89 Å [anticuboctahedron]"}, "lowest_mixture_of_other_formulas": [{"formula": "AgAu3", "space_group": "Pm-3m", "share_of_atoms": 0.533, "formation_energy_eV_per_atom": -0.06, "structure_is_from": "the Materials Project"}, {"formula": "AgAu8", "space_group": "I4/mmm", "share_of_atoms": 0.3, "formation_energy_eV_per_atom": -0.028, "structure_is_from": "Alexandria"}, {"formula": "Ge", "share_of_atoms": 0.167}], "energy_above_that_mixture_meV_per_atom": 103}, "structure": {"cell": {"a": 4.831, "b": 2.886, "c": 15.179}, "sites": [["Ag", "2a", 0, 0, 0], ["Au", "2a", 0, 0, 0.333], ["Au", "2a", 0, 0, 0.6658], ["Au", "2b", 0.5, 0, 0.1098], ["Au", "2b", 0.5, 0, 0.4428], ["Ge", "2b", 0.5, 0, 0.7794]], "relaxed_in": "r²SCAN", "before_relaxation": {"source": "a calculated one from the Alexandria database", "space_group": "Amm2", "cell": {"a": 4.875, "b": 2.955, "c": 15.167}, "sites": [["Ag", "2a", 0, 0, 0], ["Au", "2a", 0, 0, 0.3325], ["Au", "2a", 0, 0, 0.6659], ["Au", "2b", 0.5, 0, 0.1125], ["Au", "2b", 0.5, 0, 0.4447], ["Ge", "2b", 0.5, 0, 0.7823]]}}, "notes_on_the_results": {"notes": ["DFT reaches this structure both by itself and after a learned potential has taken the relaxation's first steps. No distortion of lower symmetry was looked for, except any that an order of spins or orbitals brings, so the crystal may be unstable against one.", "No lower state came from starting with parallel or opposed spins."]}, "run_times": {"relaxation_and_ground_state": ["The learned potential PET-MAD, first guess at the structure, which DFT may not use (6 atoms): 12 s on 4 vCPUs (AMD EPYC).", "r²SCAN single point, 11 runs: from 10 s (6 atoms, 336 k-points, light settings) to 50 s (12 atoms, 168 k-points, spin-polarised, light settings) on 4 vCPUs, summing to 4.3 min.", "r²SCAN single point, 2 runs (12 atoms, spin-polarised, light settings): 18 s (168 k-points) and 19 s (192 k-points) on 16 vCPUs (AMD EPYC).", "r²SCAN relaxation, 3 runs (6 atoms): from 20 s (162 k-points, 5 steps) to 58 s (360 k-points, 10 steps) on 4 vCPUs, summing to 1.8 min.", "r²SCAN relaxation (6 atoms, 800 k-points, 6 steps): 22 s on 16 vCPUs (AMD EPYC).", "r²SCAN single point with band energies (6 atoms, 450 k-points, bands at 373 k-points): 11 s on 16 vCPUs (AMD EPYC).", "r²SCAN single point with density of states (6 atoms, 200 k-points, 1,600-point k-mesh for the density of states): 36 s on 4 vCPUs (AMD EPYC).", "r²SCAN+SOC single point with density of states (6 atoms, 200 k-points, 1,600-point k-mesh for the density of states): 29 s on 16 vCPUs (AMD EPYC).", "Together these used 54 vCPU-minutes."]}}